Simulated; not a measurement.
{"material": "Hf₂Pd on SiGe(110)", "family": "metallic compounds on silicon and germanium", "design": {"semiconductor": "SiGe", "face": "(110)", "contact": "Hf2Pd"}, "name": "Hf₂Pd on SiGe(110)", "semiconductor": "SiGe", "semiconductor_face": "(110)", "contact": "Hf2Pd", "contact_structure": "relaxed from COD 1522586", "contact_space_group": "I4/mmm", "spin": "none, so any magnetic order is left out", "terminating_element": null, "segregated_element": null, "method": "Periodic cells of alternating semiconductor and contact, each with two interfaces and its own orientation of the contact, which takes the strain. The learned potential PET-MAD chose each cell's endings and arrangement. Our DFT code then relaxed all but the semiconductor's middle in r²SCAN (PAW, 480 eV). A barrier joins r²SCAN's Fermi level to the bulk's HSE06 band edges through the electrostatic potential in that middle, with spin–orbit coupling in the valence edge. It and the interface energy are means of the cell's two interfaces. The interface energy is against the bulk semiconductor and the strained contact, whose strain energy is the learned potential's, at the chemical potentials given, which are in the middle of any range that is left free, and against the pure element for any added atoms. That with no reservoir has each cell at the potentials that favour it least, of those that the two crystals allow. A relaxation has settled once its forces are under 0.12 eV/Å and the next step promises under 0.03 eV, or once they are under 0.35 eV/Å and two steps have gained under 0.03 eV.", "check_against_measurements": {"summary": "This method failed its comparison with measurements on such contacts. Against published barriers of 12 compound contacts on Si and Ge, half of them sputtered nitrides and most with one reading, it was 0.30 eV off (root mean square). The difference between two contacts was 0.36 eV off, which is worse than the 0.26 eV of predicting none, and had the right sign in only 7 of 18 pairs that differ by 0.2 eV or more. Three of the nitrides, including the worst miss, had an amorphous layer at the interface, which the calculation lacks, but it fails without them too. SiGe and interface energies are unchecked. So these values are this method's, and aren't known to be a real contact's.", "properties": {}}, "notes": ["every interface is clean and at 0 K; the search lets the outer 3 to 4 Å of each crystal mix, which for a reactive metal can take up most or all of the contact, as that may be only 11 Å thick", "the search is short and can miss the lowest arrangement, and the barriers have no image lowering or band bending", "the k-mesh is shifted to leave out the zone's centre, so states at a band's very edge aren't sampled; a negative barrier means that the Fermi level lies in the band, and its size is rough", "VASP supplied the band edges' small steps from the k-mesh to the true extrema, and the spin–orbit shift", "SiGe is an ordered crystal, which stands for the alloy with equal parts"], "caution": "Some of these results are doubtful; see the notes after them.", "electron_barrier_eV": 0.48, "hole_barrier_eV": 0.56, "hse06_band_gap_eV": 1.03, "interface_energy_J_per_m2": 0.37, "interface_energy_with_no_reservoir_J_per_m2": 0.48, "values_are": "means over the cells", "cells_without_a_result": 0, "barrier_standard_error_eV": 0.08, "barrier_standard_error_is": "from the 0.14 eV by which such a contact's cells usually scatter", "chemical_potentials_against_the_elements_eV": {"Si": 0.01, "Ge": 0.01, "Hf": -0.39, "Pd": -0.78}, "cells": [{"contact_face": "(001)", "contact_strains_percent": [3.9, -2.1], "area_angstrom2": 65.2, "formula": "Ge39Hf38Pd20Si39", "electron_barrier_eV": 0.49, "hole_barrier_eV": 0.54, "interface_energy_J_per_m2": 0.33, "rough_electron_barriers_at_the_semiconductors_upper_and_lower_faces_from_the_field_in_its_middle_eV": [0.34, 0.64], "k_mesh": [4, 4, 1], "largest_force_eV_per_angstrom": 0.058, "relaxation_settled": true, "thickest_mixed_layer_angstrom": 1.7, "contact_atoms": 58, "contact_atoms_over_3.6_angstrom_from_the_semiconductors": 37, "structure_from_the_learned_potential": {"lattice_angstrom": [[3.921, 5.545, 0.0], [-7.841, 5.545, 0.0], [-2.744, 1.612, 42.047]], "species": ["Pd", "Pd", "Pd", "Pd", "Pd", "Pd", "Hf", "Hf", "Hf", "Hf", "Hf", "Hf", "Si", "Si", "Ge", "Si", "Ge", "Pd", "Ge", "Hf", "Si", "Ge", "Si", "Ge", "Ge", "Si", "Ge", "Si", "Si", "Ge", "Si", "Ge", "Si", "Si", "Si", "Ge", "Ge", "Ge", "Si", "Si", "Si", "Ge", "Ge", "Ge", "Si", "Si", "Si", "Ge", "Ge", "Ge", "Si", "Si", "Si", "Ge", "Ge", "Ge", "Si", "Si", "Si", "Ge", "Ge", "Ge", "Si", "Si", "Si", "Ge", "Ge", "Ge", "Si", "Si", "Si", "Ge", "Ge", "Ge", "Ge", "Ge", "Si", "Si", "Si", "Ge", "Ge", "Si", "Si", "Ge", "Ge", "Si", "Hf", "Ge", "Si", "Si", "Si", "Ge", "Ge", "Pd", "Hf", "Hf", "Hf", "Hf", "Hf", "Hf", "Pd", "Pd", "Pd", "Pd", "Pd", "Pd", "Hf", "Hf", "Hf", "Hf", "Hf", "Hf", "Hf", "Hf", "Hf", "Hf", "Hf", "Hf", "Pd", "Pd", "Pd", "Pd", "Pd", "Pd", "Hf", "Hf", "Hf", "Hf", "Hf", "Hf", "Hf", "Hf", "Hf", "Hf", "Hf", "Hf"], "cartesian_positions_angstrom": [[-0.963, 4.036, -15.894], [-1.7, 8.823, -15.903], [-4.067, 10.532, -15.86], [1.687, 2.58, -15.81], [-3.283, 6.069, -15.544], [1.394, 6.95, -15.457], [-3.613, 3.569, -14.21], [-5.864, 6.057, -14.211], [1.956, 4.714, -13.885], [-1.002, 5.734, -13.874], [-0.483, 2.384, -13.673], [-3.32, 8.529, -13.72], [-3.493, 5.98, -12.928], [1.136, 6.993, -12.663], [-3.761, 10.872, -12.232], [-5.763, 8.008, -12.2], [-1.296, 7.646, -11.963], [-5.173, 4.52, -11.979], [0.279, 4.174, -11.784], [-2.353, 3.861, -11.426], [-4.054, 5.459, -9.91], [-5.839, 7.102, -9.879], [-0.017, 0.242, -9.887], [1.828, 7.023, -9.866], [-1.942, 6.745, -9.754], [0.033, 5.367, -9.688], [-3.884, 9.784, -7.969], [-1.971, 8.302, -7.89], [-2.017, 2.751, -7.827], [-3.949, 4.171, -7.849], [-5.81, 8.359, -7.851], [0.006, 4.051, -7.736], [-3.93, 5.541, -5.877], [-7.813, 5.546, -5.922], [-0.011, 5.544, -5.867], [-1.975, 6.938, -5.895], [-5.853, 6.949, -5.896], [1.959, 6.908, -5.873], [-1.96, 8.317, -3.921], [-5.881, 8.317, -3.921], [-1.96, 2.772, -3.921], [-3.921, 4.158, -3.921], [-3.921, 9.703, -3.921], [0.0, 4.158, -3.921], [-3.921, 5.545, -1.96], [0.0, 0.0, -1.96], [0.0, 5.545, -1.96], [-1.96, 6.931, -1.96], [-5.881, 6.931, -1.96], [1.96, 6.931, -1.96], [-1.96, 8.317, 0.0], [-5.881, 8.317, 0.0], [-1.96, 2.772, 0.0], [-3.921, 4.158, 0.0], [-3.921, 9.703, 0.0], [0.0, 4.158, 0.0], [-3.921, 5.545, 1.96], [-7.841, 5.545, 1.96], [0.0, 5.545, 1.96], [-1.96, 6.931, 1.96], [-5.881, 6.931, 1.96], [1.96, 6.931, 1.96], [-1.96, 8.317, 3.921], [1.96, 2.772, 3.921], [-1.96, 2.772, 3.921], [-3.921, 4.158, 3.921], [-3.921, 9.703, 3.921], [0.0, 4.158, 3.921], [-3.919, 5.548, 5.884], [-7.847, 5.528, 5.9], [-0.009, 5.546, 5.879], [-1.964, 6.942, 5.89], [-5.884, 6.913, 5.885], [1.958, 6.918, 5.873], [0.001, 4.126, 7.807], [-3.893, 4.161, 7.852], [-1.961, 2.745, 7.833], [-5.904, 8.294, 7.848], [-1.958, 8.362, 7.852], [-3.965, 9.714, 7.905], [-1.902, 6.863, 9.718], [0.055, 5.421, 9.828], [-3.97, 5.598, 9.805], [1.902, 6.99, 9.857], [-5.936, 6.99, 9.857], [3.864, 5.536, 9.932], [-1.957, 9.609, 11.237], [0.051, 3.924, 11.798], [-2.25, 3.023, 11.786], [-1.566, 7.185, 12.103], [-5.992, 7.716, 12.187], [-3.717, 5.391, 12.299], [-4.235, 10.545, 12.455], [0.833, 6.276, 12.544], [-3.52, 8.111, 13.678], [-0.771, 1.904, 13.862], [-1.532, 5.226, 13.921], [-4.018, 3.039, 13.834], [-5.883, 5.644, 13.946], [1.598, 4.088, 14.122], [0.974, 6.417, 15.435], [-3.674, 5.938, 15.678], [-4.137, 10.542, 15.552], [-6.33, 7.53, 15.886], [-1.839, 8.685, 15.842], [-0.706, 3.811, 15.952], [-5.919, 5.315, 17.398], [-3.256, 3.457, 17.145], [-0.741, 1.515, 17.385], [-3.998, 8.138, 17.337], [-1.284, 6.275, 17.188], [1.384, 4.436, 17.457], [-4.25, 10.395, 19.463], [-1.613, 8.538, 19.257], [0.917, 6.754, 19.361], [-6.238, 7.616, 19.348], [-3.562, 5.754, 19.23], [-1.031, 3.948, 19.233], [1.195, 4.38, 20.981], [-3.911, 7.985, 20.943], [-1.378, 6.204, 20.997], [-0.697, 1.723, 21.005], [-5.777, 5.333, 20.959], [-3.241, 3.546, 21.048], [-4.272, 10.383, 22.665], [-1.652, 8.56, 22.608], [0.96, 6.697, 22.663], [-6.199, 7.622, 22.641], [-3.605, 5.797, 22.714], [-1.007, 3.965, 22.688], [1.25, 4.33, 24.655], [-3.888, 8.116, 24.71], [-1.334, 6.345, 24.682], [-0.636, 1.638, 24.605], [-5.923, 5.309, 24.627], [-3.267, 3.428, 24.677]]}, "structure_relaxed_in_r2scan": {"lattice_angstrom": [[3.921, 5.545, 0.0], [-7.841, 5.545, 0.0], [-2.802, 1.646, 42.031]], "species": ["Pd", "Pd", "Pd", "Pd", "Pd", "Pd", "Hf", "Hf", "Hf", "Hf", "Hf", "Hf", "Si", "Si", "Ge", "Si", "Ge", "Pd", "Ge", "Hf", "Si", "Ge", "Si", "Ge", "Ge", "Si", "Ge", "Si", "Si", "Ge", "Si", "Ge", "Si", "Si", "Si", "Ge", "Ge", "Ge", "Si", "Si", "Si", "Ge", "Ge", "Ge", "Si", "Si", "Si", "Ge", "Ge", "Ge", "Si", "Si", "Si", "Ge", "Ge", "Ge", "Si", "Si", "Si", "Ge", "Ge", "Ge", "Si", "Si", "Si", "Ge", "Ge", "Ge", "Si", "Si", "Si", "Ge", "Ge", "Ge", "Ge", "Ge", "Si", "Si", "Si", "Ge", "Ge", "Si", "Si", "Ge", "Ge", "Si", "Hf", "Ge", "Si", "Si", "Si", "Ge", "Ge", "Pd", "Hf", "Hf", "Hf", "Hf", "Hf", "Hf", "Pd", "Pd", "Pd", "Pd", "Pd", "Pd", "Hf", "Hf", "Hf", "Hf", "Hf", "Hf", "Hf", "Hf", "Hf", "Hf", "Hf", "Hf", "Pd", "Pd", "Pd", "Pd", "Pd", "Pd", "Hf", "Hf", "Hf", "Hf", "Hf", "Hf", "Hf", "Hf", "Hf", "Hf", "Hf", "Hf"], "cartesian_positions_angstrom": [[-0.842, 4.012, -15.83], [-1.666, 8.898, -15.882], [-4.065, 10.467, -15.86], [1.827, 2.607, -15.707], [-3.307, 6.023, -15.594], [1.483, 6.952, -15.533], [-3.628, 3.425, -14.122], [-5.933, 6.007, -14.213], [1.94, 4.738, -13.82], [-0.991, 5.7, -13.842], [-0.504, 2.37, -13.566], [-3.383, 8.533, -13.717], [-3.509, 5.926, -13.042], [1.135, 6.935, -12.494], [-3.731, 10.823, -12.187], [-5.785, 8.003, -12.206], [-1.35, 7.622, -11.963], [-5.139, 4.511, -11.948], [0.281, 4.174, -11.714], [-2.348, 3.923, -11.358], [-4.091, 5.466, -9.865], [-5.858, 7.114, -9.885], [-0.041, 0.246, -9.873], [1.806, 7.028, -9.846], [-1.978, 6.737, -9.746], [0.023, 5.409, -9.627], [-3.894, 9.787, -7.959], [-1.976, 8.307, -7.881], [-2.022, 2.783, -7.808], [-3.958, 4.186, -7.822], [-5.816, 8.361, -7.845], [0.008, 4.063, -7.715], [-3.934, 5.548, -5.86], [-7.815, 5.549, -5.921], [-0.016, 5.548, -5.854], [-1.978, 6.94, -5.892], [-5.856, 6.953, -5.894], [1.957, 6.908, -5.875], [-1.96, 8.317, -3.921], [-5.881, 8.317, -3.921], [-1.96, 2.772, -3.921], [-3.921, 4.158, -3.921], [-3.921, 9.703, -3.921], [0.0, 4.158, -3.921], [-3.921, 5.545, -1.96], [0.0, 0.0, -1.96], [0.0, 5.545, -1.96], [-1.96, 6.931, -1.96], [-5.881, 6.931, -1.96], [1.96, 6.931, -1.96], [-1.96, 8.317, 0.0], [-5.881, 8.317, 0.0], [-1.96, 2.772, 0.0], [-3.921, 4.158, 0.0], [-3.921, 9.703, 0.0], [0.0, 4.158, 0.0], [-3.921, 5.545, 1.96], [-7.841, 5.545, 1.96], [0.0, 5.545, 1.96], [-1.96, 6.931, 1.96], [-5.881, 6.931, 1.96], [1.96, 6.931, 1.96], [-1.96, 8.317, 3.921], [1.96, 2.772, 3.921], [-1.96, 2.772, 3.921], [-3.921, 4.158, 3.921], [-3.921, 9.703, 3.921], [0.0, 4.158, 3.921], [-3.929, 5.548, 5.883], [-7.849, 5.533, 5.902], [-0.011, 5.542, 5.875], [-1.97, 6.938, 5.882], [-5.884, 6.921, 5.885], [1.949, 6.919, 5.858], [0.002, 4.12, 7.797], [-3.914, 4.158, 7.844], [-1.97, 2.754, 7.8], [-5.898, 8.297, 7.843], [-1.966, 8.351, 7.838], [-3.965, 9.728, 7.92], [-1.871, 6.846, 9.699], [0.054, 5.394, 9.807], [-3.948, 5.645, 9.756], [1.862, 7.012, 9.819], [-5.932, 7.018, 9.885], [3.84, 5.588, 9.925], [-1.971, 9.55, 11.078], [-0.003, 3.915, 11.802], [-2.26, 2.954, 11.804], [-1.592, 7.16, 12.106], [-6.02, 7.669, 12.225], [-3.701, 5.21, 12.195], [-4.208, 10.472, 12.379], [0.782, 6.252, 12.579], [-3.545, 8.063, 13.646], [-0.707, 1.835, 13.816], [-1.628, 5.196, 13.95], [-4.025, 2.977, 13.85], [-5.864, 5.576, 13.891], [1.636, 4.123, 14.114], [1.078, 6.449, 15.532], [-3.736, 5.988, 15.683], [-4.119, 10.586, 15.554], [-6.298, 7.521, 15.853], [-1.839, 8.769, 15.819], [-0.667, 3.783, 15.897], [-5.886, 5.346, 17.414], [-3.233, 3.494, 17.169], [-0.707, 1.55, 17.401], [-3.975, 8.152, 17.328], [-1.285, 6.298, 17.188], [1.364, 4.439, 17.45], [-4.236, 10.404, 19.427], [-1.601, 8.552, 19.254], [0.932, 6.765, 19.325], [-6.212, 7.646, 19.359], [-3.552, 5.786, 19.231], [-1.013, 3.972, 19.251], [1.27, 4.411, 21.002], [-3.888, 8.046, 20.96], [-1.354, 6.239, 21.009], [-0.684, 1.687, 21.001], [-5.809, 5.327, 20.976], [-3.25, 3.554, 21.008], [-4.245, 10.399, 22.684], [-1.634, 8.587, 22.687], [0.965, 6.729, 22.676], [-6.174, 7.632, 22.675], [-3.601, 5.81, 22.732], [-0.993, 3.973, 22.661], [1.272, 4.35, 24.622], [-3.895, 8.134, 24.746], [-1.331, 6.317, 24.651], [-0.633, 1.665, 24.58], [-5.9, 5.335, 24.665], [-3.209, 3.459, 24.713]]}}, {"contact_face": "(101)", "contact_strains_percent": [-1.9, -4.1], "area_angstrom2": 87.0, "formula": "Ge49Hf42Pd20Si52", "electron_barrier_eV": 0.48, "hole_barrier_eV": 0.55, "interface_energy_J_per_m2": 0.38, "rough_electron_barriers_at_the_semiconductors_upper_and_lower_faces_from_the_field_in_its_middle_eV": [0.64, 0.32], "depth_of_the_deepest_atom_whose_bonding_differs_from_the_bulks_angstrom": 4.1, "k_mesh": [4, 4, 1], "largest_force_eV_per_angstrom": 0.086, "relaxation_settled": true, "thickest_mixed_layer_angstrom": 4.3, "contact_atoms": 62, "contact_atoms_over_3.6_angstrom_from_the_semiconductors": 26, "structure_from_the_learned_potential": {"lattice_angstrom": [[7.841, 5.545, 0.0], [-7.841, 5.545, 0.0], [-4.032, 0.262, 36.771]], "species": ["Hf", "Hf", "Hf", "Hf", "Hf", "Hf", "Hf", "Hf", "Hf", "Hf", "Pd", "Pd", "Si", "Pd", "Pd", "Si", "Hf", "Hf", "Hf", "Si", "Hf", "Ge", "Pd", "Ge", "Ge", "Si", "Ge", "Ge", "Si", "Si", "Si", "Ge", "Si", "Ge", "Hf", "Si", "Si", "Si", "Si", "Ge", "Ge", "Ge", "Ge", "Si", "Si", "Si", "Si", "Ge", "Ge", "Ge", "Ge", "Si", "Si", "Si", "Si", "Ge", "Ge", "Ge", "Ge", "Si", "Si", "Si", "Si", "Ge", "Ge", "Ge", "Ge", "Si", "Si", "Si", "Si", "Ge", "Ge", "Ge", "Ge", "Si", "Si", "Si", "Si", "Ge", "Ge", "Ge", "Ge", "Si", "Si", "Si", "Si", "Ge", "Ge", "Ge", "Ge", "Si", "Si", "Si", "Si", "Ge", "Ge", "Ge", "Ge", "Ge", "Ge", "Ge", "Ge", "Si", "Si", "Si", "Si", "Si", "Ge", "Si", "Ge", "Si", "Si", "Hf", "Hf", "Ge", "Ge", "Si", "Ge", "Si", "Hf", "Si", "Hf", "Hf", "Si", "Ge", "Hf", "Hf", "Pd", "Pd", "Pd", "Pd", "Pd", "Hf", "Hf", "Hf", "Hf", "Hf", "Hf", "Hf", "Hf", "Hf", "Hf", "Pd", "Pd", "Pd", "Pd", "Pd", "Hf", "Hf", "Hf", "Hf", "Hf", "Hf", "Hf", "Hf", "Hf", "Hf", "Pd", "Pd", "Pd", "Pd", "Pd"], "cartesian_positions_angstrom": [[-5.789, 6.645, -15.916], [0.506, 6.508, -15.961], [-2.738, 6.57, -15.78], [-1.058, 1.111, -15.844], [3.73, 6.563, -15.656], [2.018, 8.63, -14.398], [0.504, 3.335, -14.481], [-1.08, 8.606, -14.297], [3.627, 3.359, -14.276], [-2.616, 3.322, -14.046], [-7.345, 5.506, -13.982], [-4.51, 5.361, -13.832], [-0.973, 5.796, -13.902], [1.884, 5.622, -13.772], [5.552, 5.571, -13.699], [2.005, 1.629, -13.066], [3.813, 6.798, -12.133], [-2.912, 6.725, -12.294], [-0.58, 1.567, -12.054], [-4.937, 3.8, -11.897], [0.521, 7.134, -11.93], [0.193, 9.771, -11.879], [-0.715, 4.462, -11.947], [1.766, 3.779, -11.788], [4.781, 4.017, -11.805], [-2.594, 3.356, -11.099], [-1.518, 8.155, -10.45], [1.777, 1.586, -10.046], [-4.397, 5.388, -10.243], [0.643, 5.128, -9.996], [-0.032, 0.022, -9.812], [2.207, 6.936, -9.792], [3.992, 5.32, -9.766], [5.759, 6.878, -9.662], [-1.901, 5.614, -9.517], [1.933, 2.686, -7.891], [-1.942, 8.122, -7.973], [1.999, 8.335, -7.868], [-2.026, 2.87, -7.855], [-0.027, 9.648, -7.852], [-3.986, 4.307, -7.913], [0.034, 4.15, -7.823], [3.942, 3.988, -7.801], [-3.939, 5.567, -5.874], [-0.019, -0.013, -5.906], [0.035, 5.557, -5.877], [3.941, 5.513, -5.916], [2.002, 6.94, -5.896], [-1.942, 6.908, -5.873], [5.873, 6.96, -5.896], [-5.906, 6.918, -5.88], [-1.96, 8.317, -3.921], [1.96, 2.772, -3.921], [1.96, 8.317, -3.921], [-1.96, 2.772, -3.921], [-3.921, 4.158, -3.921], [0.0, 9.703, -3.921], [0.0, 4.158, -3.921], [3.921, 4.158, -3.921], [0.0, 0.0, -1.96], [3.921, 5.545, -1.96], [-3.921, 5.545, -1.96], [0.0, 5.545, -1.96], [-1.96, 6.931, -1.96], [-5.881, 6.931, -1.96], [1.96, 6.931, -1.96], [5.881, 6.931, -1.96], [1.96, 2.772, 0.0], [-1.96, 2.772, 0.0], [-1.96, 8.317, 0.0], [1.96, 8.317, 0.0], [0.0, 9.703, 0.0], [3.921, 4.158, 0.0], [-3.921, 4.158, 0.0], [0.0, 4.158, 0.0], [3.921, 5.545, 1.96], [0.0, 5.545, 1.96], [-7.841, 5.545, 1.96], [-3.921, 5.545, 1.96], [-5.881, 6.931, 1.96], [5.881, 6.931, 1.96], [-1.96, 6.931, 1.96], [1.96, 6.931, 1.96], [-1.96, 2.772, 3.921], [1.96, 8.317, 3.921], [1.96, 2.772, 3.921], [-1.96, 8.317, 3.921], [3.921, 4.158, 3.921], [0.0, 4.158, 3.921], [0.0, 9.703, 3.921], [-3.921, 4.158, 3.921], [-0.021, 5.49, 5.919], [-3.944, 5.549, 5.888], [3.933, 5.586, 5.8], [0.009, 0.071, 5.873], [5.882, 7.009, 5.939], [1.931, 6.881, 5.86], [-5.858, 6.992, 5.987], [-1.966, 6.897, 5.838], [3.859, 4.32, 7.79], [0.094, 9.704, 7.758], [-3.965, 4.196, 7.857], [-0.022, 4.132, 7.917], [-1.99, 8.373, 7.745], [2.001, 8.247, 7.832], [4.475, 6.341, 9.055], [-2.093, 2.71, 8.08], [1.951, 2.76, 8.111], [-1.985, 6.372, 9.096], [-4.242, 5.667, 9.78], [-6.871, 5.497, 9.822], [0.201, 5.619, 9.866], [6.118, 5.18, 10.139], [-3.681, 8.349, 10.101], [-0.372, 8.408, 10.165], [2.268, 7.175, 9.981], [-1.902, 2.925, 10.706], [1.461, 2.412, 10.533], [-3.909, 3.874, 11.852], [-0.005, 3.953, 11.879], [-1.96, 5.974, 11.884], [-2.064, 9.511, 12.112], [4.337, 6.457, 11.929], [7.457, 6.408, 12.16], [1.179, 9.467, 12.09], [2.864, 4.033, 12.105], [-5.128, 6.308, 12.302], [1.194, 6.402, 12.323], [-0.535, 8.164, 13.455], [-3.423, 8.044, 13.49], [1.148, 2.73, 13.735], [-1.964, 2.762, 13.661], [2.774, 8.234, 13.75], [-0.397, 5.022, 14.507], [-3.511, 5.014, 14.53], [5.849, 5.067, 14.58], [1.121, 10.552, 14.59], [2.778, 5.048, 14.626], [-5.079, 7.302, 15.709], [1.135, 7.311, 15.727], [-0.402, 1.766, 15.751], [-1.949, 7.326, 15.73], [4.325, 7.352, 15.779], [1.176, 3.969, 16.57], [4.324, 3.967, 16.644], [-1.926, 3.997, 16.552], [-0.441, 9.545, 16.633], [2.716, 9.508, 16.56], [-6.674, 5.902, 17.982], [-3.535, 5.905, 17.874], [5.864, 5.931, 17.986], [-0.38, 5.888, 17.987], [2.742, 5.932, 17.97], [1.156, 8.385, 18.807], [4.29, 8.468, 18.833], [-1.934, 8.341, 18.858], [-0.374, 2.861, 18.8], [2.719, 2.817, 18.812], [1.234, 4.553, 20.421], [4.283, 4.51, 20.288], [-1.837, 4.632, 20.307], [-0.416, 10.047, 20.392], [-5.283, 4.555, 20.416]]}, "structure_relaxed_in_r2scan": {"lattice_angstrom": [[7.841, 5.545, 0.0], [-7.841, 5.545, 0.0], [-4.107, 0.182, 36.74]], "species": ["Hf", "Hf", "Hf", "Hf", "Hf", "Hf", "Hf", "Hf", "Hf", "Hf", "Pd", "Pd", "Si", "Pd", "Pd", "Si", "Hf", "Hf", "Hf", "Si", "Hf", "Ge", "Pd", "Ge", "Ge", "Si", "Ge", "Ge", "Si", "Si", "Si", "Ge", "Si", "Ge", "Hf", "Si", "Si", "Si", "Si", "Ge", "Ge", "Ge", "Ge", "Si", "Si", "Si", "Si", "Ge", "Ge", "Ge", "Ge", "Si", "Si", "Si", "Si", "Ge", "Ge", "Ge", "Ge", "Si", "Si", "Si", "Si", "Ge", "Ge", "Ge", "Ge", "Si", "Si", "Si", "Si", "Ge", "Ge", "Ge", "Ge", "Si", "Si", "Si", "Si", "Ge", "Ge", "Ge", "Ge", "Si", "Si", "Si", "Si", "Ge", "Ge", "Ge", "Ge", "Si", "Si", "Si", "Si", "Ge", "Ge", "Ge", "Ge", "Ge", "Ge", "Ge", "Ge", "Si", "Si", "Si", "Si", "Si", "Ge", "Si", "Ge", "Si", "Si", "Hf", "Hf", "Ge", "Ge", "Si", "Ge", "Si", "Hf", "Si", "Hf", "Hf", "Si", "Ge", "Hf", "Hf", "Pd", "Pd", "Pd", "Pd", "Pd", "Hf", "Hf", "Hf", "Hf", "Hf", "Hf", "Hf", "Hf", "Hf", "Hf", "Pd", "Pd", "Pd", "Pd", "Pd", "Hf", "Hf", "Hf", "Hf", "Hf", "Hf", "Hf", "Hf", "Hf", "Hf", "Pd", "Pd", "Pd", "Pd", "Pd"], "cartesian_positions_angstrom": [[-5.727, 6.649, -15.861], [0.536, 6.507, -16.0], [-2.667, 6.549, -15.77], [-0.986, 1.109, -15.748], [3.799, 6.537, -15.63], [2.095, 8.578, -14.416], [0.567, 3.334, -14.44], [-1.045, 8.61, -14.295], [3.673, 3.294, -14.278], [-2.557, 3.298, -14.077], [-7.267, 5.452, -13.878], [-4.517, 5.328, -13.746], [-0.854, 5.85, -13.859], [1.853, 5.661, -13.745], [5.645, 5.519, -13.579], [2.038, 1.64, -12.976], [3.813, 6.796, -12.143], [-2.867, 6.67, -12.319], [-0.558, 1.634, -12.032], [-5.048, 3.73, -11.868], [0.543, 7.241, -11.859], [-0.123, 9.813, -11.784], [-0.718, 4.478, -11.928], [1.82, 3.922, -11.831], [4.696, 3.962, -11.742], [-2.629, 3.378, -11.101], [-1.624, 8.066, -10.333], [1.805, 1.525, -10.076], [-4.415, 5.295, -10.248], [0.674, 5.141, -9.995], [-0.04, 0.047, -9.742], [2.242, 6.92, -9.766], [4.029, 5.34, -9.724], [5.776, 6.903, -9.665], [-1.908, 5.523, -9.584], [1.942, 2.664, -7.922], [-1.944, 8.225, -7.905], [2.001, 8.331, -7.854], [-2.024, 2.839, -7.823], [-0.012, 9.684, -7.813], [-3.974, 4.297, -7.902], [0.038, 4.122, -7.84], [3.916, 4.021, -7.768], [-3.947, 5.562, -5.871], [-0.006, 0.009, -5.873], [0.026, 5.542, -5.891], [3.92, 5.53, -5.89], [1.98, 6.943, -5.89], [-1.951, 6.894, -5.881], [5.866, 6.946, -5.873], [-5.901, 6.933, -5.886], [-1.96, 8.317, -3.921], [1.96, 2.772, -3.921], [1.96, 8.317, -3.921], [-1.96, 2.772, -3.921], [-3.921, 4.158, -3.921], [0.0, 9.703, -3.921], [0.0, 4.158, -3.921], [3.921, 4.158, -3.921], [0.0, 0.0, -1.96], [3.921, 5.545, -1.96], [-3.921, 5.545, -1.96], [0.0, 5.545, -1.96], [-1.96, 6.931, -1.96], [-5.881, 6.931, -1.96], [1.96, 6.931, -1.96], [5.881, 6.931, -1.96], [1.96, 2.772, 0.0], [-1.96, 2.772, 0.0], [-1.96, 8.317, 0.0], [1.96, 8.317, 0.0], [0.0, 9.703, 0.0], [3.921, 4.158, 0.0], [-3.921, 4.158, 0.0], [0.0, 4.158, 0.0], [3.921, 5.545, 1.96], [0.0, 5.545, 1.96], [-7.841, 5.545, 1.96], [-3.921, 5.545, 1.96], [-5.881, 6.931, 1.96], [5.881, 6.931, 1.96], [-1.96, 6.931, 1.96], [1.96, 6.931, 1.96], [-1.96, 2.772, 3.921], [1.96, 8.317, 3.921], [1.96, 2.772, 3.921], [-1.96, 8.317, 3.921], [3.921, 4.158, 3.921], [0.0, 4.158, 3.921], [0.0, 9.703, 3.921], [-3.921, 4.158, 3.921], [0.013, 5.483, 5.933], [-3.931, 5.556, 5.867], [3.934, 5.6, 5.79], [0.017, 0.07, 5.842], [5.895, 7.023, 5.958], [1.942, 6.908, 5.875], [-5.854, 6.988, 5.964], [-1.938, 6.898, 5.848], [3.804, 4.228, 7.701], [0.104, 9.729, 7.752], [-3.972, 4.243, 7.868], [0.045, 4.112, 7.953], [-1.963, 8.416, 7.726], [2.0, 8.288, 7.835], [4.4, 6.224, 8.99], [-2.076, 2.754, 8.1], [1.915, 2.542, 8.203], [-2.02, 6.532, 9.21], [-4.492, 5.931, 9.544], [-7.067, 5.846, 9.628], [0.178, 5.657, 9.87], [6.047, 5.162, 10.141], [-3.776, 8.479, 10.065], [-0.339, 8.512, 10.235], [2.276, 7.075, 9.934], [-1.931, 2.807, 10.672], [1.402, 2.599, 10.78], [-3.897, 3.902, 11.792], [-0.149, 4.037, 11.853], [-1.966, 6.073, 11.93], [-2.181, 9.451, 12.112], [4.368, 6.421, 11.946], [7.423, 6.12, 12.184], [1.319, 9.362, 12.168], [2.912, 4.113, 12.207], [-5.198, 6.22, 12.197], [1.185, 6.476, 12.322], [-0.558, 8.322, 13.491], [-3.494, 7.96, 13.472], [1.085, 2.719, 13.61], [-1.927, 2.755, 13.626], [2.929, 8.21, 13.737], [-0.381, 5.023, 14.523], [-3.512, 4.981, 14.553], [5.808, 5.019, 14.618], [1.144, 10.515, 14.681], [2.754, 5.041, 14.739], [-5.101, 7.299, 15.656], [1.143, 7.312, 15.741], [-0.406, 1.732, 15.714], [-1.95, 7.27, 15.684], [4.336, 7.302, 15.812], [1.134, 3.879, 16.574], [4.323, 3.877, 16.701], [-1.922, 3.937, 16.555], [-0.473, 9.457, 16.608], [2.783, 9.426, 16.582], [-6.664, 5.896, 17.937], [-3.553, 5.902, 17.812], [5.885, 5.888, 17.98], [-0.39, 5.855, 17.957], [2.731, 5.913, 17.988], [1.138, 8.332, 18.842], [4.291, 8.407, 18.855], [-1.938, 8.275, 18.844], [-0.395, 2.814, 18.827], [2.7, 2.807, 18.778], [1.23, 4.504, 20.45], [4.285, 4.45, 20.307], [-1.847, 4.608, 20.29], [-0.447, 9.985, 20.395], [-5.278, 4.475, 20.428]]}}, {"contact_face": "(001)", "contact_strains_percent": [6.2, -4.3], "area_angstrom2": 87.0, "formula": "Ge52Hf52Pd24Si52", "electron_barrier_eV": 0.46, "hole_barrier_eV": 0.58, "interface_energy_J_per_m2": 0.4, "k_mesh": [4, 2, 1], "largest_force_eV_per_angstrom": 0.117, "relaxation_settled": true, "thickest_mixed_layer_angstrom": 1.9, "contact_atoms": 76, "contact_atoms_over_3.6_angstrom_from_the_semiconductors": 45, "structure_from_the_learned_potential": {"lattice_angstrom": [[3.921, 5.545, 0.0], [-11.762, 5.545, 0.0], [-3.802, 0.53, 41.863]], "species": ["Pd", "Pd", "Pd", "Pd", "Pd", "Pd", "Pd", "Pd", "Hf", "Hf", "Hf", "Hf", "Hf", "Hf", "Hf", "Hf", "Si", "Ge", "Ge", "Si", "Si", "Ge", "Hf", "Si", "Ge", "Hf", "Ge", "Ge", "Si", "Si", "Si", "Ge", "Ge", "Si", "Si", "Si", "Ge", "Ge", "Si", "Ge", "Si", "Ge", "Si", "Si", "Si", "Si", "Ge", "Ge", "Ge", "Ge", "Si", "Si", "Si", "Si", "Ge", "Ge", "Ge", "Ge", "Si", "Si", "Si", "Si", "Ge", "Ge", "Ge", "Ge", "Si", "Si", "Si", "Si", "Ge", "Ge", "Ge", "Ge", "Si", "Si", "Si", "Si", "Ge", "Ge", "Ge", "Ge", "Si", "Si", "Si", "Si", "Ge", "Ge", "Ge", "Ge", "Si", "Si", "Si", "Si", "Ge", "Ge", "Ge", "Ge", "Ge", "Si", "Ge", "Si", "Ge", "Si", "Ge", "Si", "Si", "Ge", "Ge", "Si", "Ge", "Si", "Ge", "Si", "Hf", "Hf", "Ge", "Ge", "Ge", "Si", "Si", "Ge", "Si", "Si", "Hf", "Hf", "Hf", "Hf", "Hf", "Hf", "Hf", "Hf", "Pd", "Pd", "Pd", "Pd", "Pd", "Pd", "Pd", "Pd", "Hf", "Hf", "Hf", "Hf", "Hf", "Hf", "Hf", "Hf", "Hf", "Hf", "Hf", "Hf", "Hf", "Hf", "Hf", "Hf", "Pd", "Pd", "Pd", "Pd", "Pd", "Pd", "Pd", "Pd", "Hf", "Hf", "Hf", "Hf", "Hf", "Hf", "Hf", "Hf", "Hf", "Hf", "Hf", "Hf", "Hf", "Hf", "Hf", "Hf"], "cartesian_positions_angstrom": [[-9.805, 9.125, -15.978], [-5.22, 9.15, -15.837], [-4.5, 4.838, -15.618], [-11.605, 5.668, -15.577], [-0.428, 5.258, -15.753], [-2.768, 7.272, -15.659], [-2.243, 2.944, -15.51], [-6.927, 6.577, -15.36], [1.718, 5.843, -14.131], [-6.488, 4.214, -13.923], [-9.241, 5.338, -13.908], [-8.024, 8.698, -14.061], [-4.334, 2.313, -13.778], [0.188, 2.833, -13.982], [-2.436, 5.137, -13.757], [-4.838, 7.401, -13.711], [-2.049, 2.563, -12.418], [-7.759, 11.264, -12.828], [-0.166, 5.094, -12.309], [-2.515, 7.588, -12.122], [-9.772, 7.368, -12.343], [-4.647, 4.996, -12.088], [-7.261, 6.576, -11.915], [-6.477, 9.114, -11.9], [-8.056, 3.964, -11.665], [2.281, 4.206, -11.373], [-1.904, 1.573, -10.059], [-2.021, 6.851, -9.859], [0.088, 5.601, -9.92], [0.106, 0.079, -9.925], [-4.007, 5.496, -9.805], [-9.652, 6.979, -9.85], [-5.855, 6.998, -9.674], [-7.801, 5.398, -9.605], [-1.965, 8.225, -7.875], [-1.938, 2.758, -7.947], [-7.818, 9.834, -7.868], [0.006, 4.187, -7.925], [-9.75, 8.398, -7.902], [-3.943, 4.084, -7.879], [-5.951, 8.343, -7.746], [-7.842, 4.05, -7.682], [-7.851, 5.565, -5.842], [-3.923, 5.505, -5.915], [-0.002, 0.045, -5.868], [0.022, 5.533, -5.909], [-5.878, 6.908, -5.846], [-1.955, 6.889, -5.881], [-9.798, 6.973, -5.918], [-1.955, 1.42, -5.921], [-5.881, 8.317, -3.921], [-5.881, 2.772, -3.921], [1.96, 2.772, -3.921], [-1.96, 2.772, -3.921], [-7.841, 4.158, -3.921], [-3.921, 4.158, -3.921], [-7.841, 9.703, -3.921], [0.0, 4.158, -3.921], [-7.841, 5.545, -1.96], [-3.921, 5.545, -1.96], [0.0, 0.0, -1.96], [0.0, 5.545, -1.96], [-5.881, 6.931, -1.96], [-1.96, 6.931, -1.96], [-9.802, 6.931, -1.96], [-1.96, 1.386, -1.96], [-5.881, 8.317, 0.0], [-5.881, 2.772, 0.0], [1.96, 2.772, 0.0], [-1.96, 2.772, 0.0], [-7.841, 4.158, 0.0], [-3.921, 4.158, 0.0], [-7.841, 9.703, 0.0], [0.0, 4.158, 0.0], [-7.841, 5.545, 1.96], [-3.921, 5.545, 1.96], [0.0, 0.0, 1.96], [0.0, 5.545, 1.96], [-5.881, 6.931, 1.96], [-1.96, 6.931, 1.96], [-9.802, 6.931, 1.96], [-1.96, 1.386, 1.96], [-5.881, 8.317, 3.921], [-5.881, 2.772, 3.921], [1.96, 2.772, 3.921], [-1.96, 2.772, 3.921], [-7.841, 4.158, 3.921], [-3.921, 4.158, 3.921], [-7.841, 9.703, 3.921], [0.0, 4.158, 3.921], [-7.875, 5.537, 5.875], [-3.912, 5.532, 5.917], [0.009, -0.036, 5.944], [-0.014, 5.58, 5.858], [-5.899, 6.899, 5.887], [-1.974, 6.953, 5.883], [-9.816, 6.929, 5.853], [-1.935, 1.366, 5.88], [-0.004, 4.125, 7.762], [-5.919, 2.852, 7.802], [-7.941, 4.111, 7.801], [-9.758, 8.357, 7.772], [-3.875, 4.133, 7.912], [-5.952, 8.247, 7.872], [-7.812, 9.746, 7.996], [-1.921, 2.689, 7.9], [-0.178, 5.604, 9.685], [-9.801, 6.966, 9.705], [-2.078, 7.161, 9.811], [-7.954, 5.433, 9.78], [-5.983, 6.788, 9.785], [-3.905, 5.541, 9.93], [1.988, 6.654, 9.771], [-7.771, 10.855, 10.285], [-0.233, 2.995, 10.692], [-3.719, 2.654, 11.243], [-9.271, 8.719, 11.512], [-8.322, 4.647, 12.025], [0.126, 5.575, 12.098], [-6.388, 7.374, 12.08], [-2.231, 8.384, 12.332], [-3.891, 5.595, 12.384], [-10.9, 6.846, 12.51], [-1.775, 3.871, 12.66], [-7.194, 9.856, 13.061], [-1.726, 1.228, 13.492], [-4.439, 8.088, 13.798], [0.911, 3.688, 13.775], [-6.254, 5.274, 13.855], [-8.513, 7.042, 13.797], [-4.004, 3.462, 14.106], [-1.718, 6.232, 14.022], [0.688, 1.149, 15.061], [-1.487, 3.374, 15.258], [2.875, 4.421, 15.423], [-8.67, 4.806, 15.442], [0.387, 6.663, 15.702], [-6.577, 7.99, 15.572], [-4.118, 6.033, 15.646], [-2.315, 8.445, 15.689], [-8.903, 7.479, 17.012], [0.518, 4.053, 17.046], [-1.916, 6.092, 17.253], [-4.446, 8.22, 17.305], [-6.829, 10.307, 17.193], [-1.282, 1.294, 17.135], [-3.82, 3.416, 17.241], [-6.411, 5.439, 17.128], [-6.732, 7.85, 19.139], [2.667, 4.361, 19.105], [0.331, 6.459, 19.109], [-2.165, 8.597, 19.165], [-8.553, 5.133, 19.21], [0.844, 1.673, 19.223], [-1.582, 3.723, 19.235], [-4.163, 5.75, 19.205], [-4.454, 8.155, 20.702], [-6.918, 10.264, 20.747], [-1.423, 1.196, 20.737], [-3.826, 3.218, 20.811], [-6.374, 5.678, 20.948], [-8.789, 7.685, 21.053], [0.593, 4.134, 21.024], [-1.845, 6.23, 20.857], [-6.512, 7.998, 22.57], [2.8, 4.489, 22.652], [0.377, 6.525, 22.563], [-2.208, 8.655, 22.41], [-8.605, 5.127, 22.491], [0.69, 1.621, 22.555], [-1.696, 3.741, 22.576], [-4.1, 5.854, 22.488], [-4.301, 8.318, 24.63], [-6.752, 10.352, 24.658], [-1.408, 1.394, 24.759], [-3.985, 3.376, 24.496], [-6.334, 5.518, 24.42], [-8.782, 7.507, 24.481], [0.518, 4.05, 24.511], [-1.921, 6.323, 24.434]]}, "structure_relaxed_in_r2scan": {"lattice_angstrom": [[3.921, 5.545, 0.0], [-11.762, 5.545, 0.0], [-3.819, 0.537, 41.861]], "species": ["Pd", "Pd", "Pd", "Pd", "Pd", "Pd", "Pd", "Pd", "Hf", "Hf", "Hf", "Hf", "Hf", "Hf", "Hf", "Hf", "Si", "Ge", "Ge", "Si", "Si", "Ge", "Hf", "Si", "Ge", "Hf", "Ge", "Ge", "Si", "Si", "Si", "Ge", "Ge", "Si", "Si", "Si", "Ge", "Ge", "Si", "Ge", "Si", "Ge", "Si", "Si", "Si", "Si", "Ge", "Ge", "Ge", "Ge", "Si", "Si", "Si", "Si", "Ge", "Ge", "Ge", "Ge", "Si", "Si", "Si", "Si", "Ge", "Ge", "Ge", "Ge", "Si", "Si", "Si", "Si", "Ge", "Ge", "Ge", "Ge", "Si", "Si", "Si", "Si", "Ge", "Ge", "Ge", "Ge", "Si", "Si", "Si", "Si", "Ge", "Ge", "Ge", "Ge", "Si", "Si", "Si", "Si", "Ge", "Ge", "Ge", "Ge", "Ge", "Si", "Ge", "Si", "Ge", "Si", "Ge", "Si", "Si", "Ge", "Ge", "Si", "Ge", "Si", "Ge", "Si", "Hf", "Hf", "Ge", "Ge", "Ge", "Si", "Si", "Ge", "Si", "Si", "Hf", "Hf", "Hf", "Hf", "Hf", "Hf", "Hf", "Hf", "Pd", "Pd", "Pd", "Pd", "Pd", "Pd", "Pd", "Pd", "Hf", "Hf", "Hf", "Hf", "Hf", "Hf", "Hf", "Hf", "Hf", "Hf", "Hf", "Hf", "Hf", "Hf", "Hf", "Hf", "Pd", "Pd", "Pd", "Pd", "Pd", "Pd", "Pd", "Pd", "Hf", "Hf", "Hf", "Hf", "Hf", "Hf", "Hf", "Hf", "Hf", "Hf", "Hf", "Hf", "Hf", "Hf", "Hf", "Hf"], "cartesian_positions_angstrom": [[-9.777, 9.11, -15.926], [-5.177, 9.132, -15.832], [-4.477, 4.84, -15.598], [-11.566, 5.688, -15.552], [-0.427, 5.234, -15.678], [-2.754, 7.211, -15.631], [-2.237, 2.93, -15.525], [-6.9, 6.576, -15.365], [1.762, 5.828, -14.108], [-6.489, 4.181, -13.915], [-9.239, 5.31, -13.906], [-7.992, 8.679, -14.027], [-4.313, 2.29, -13.73], [0.194, 2.836, -13.961], [-2.408, 5.083, -13.722], [-4.839, 7.371, -13.694], [-2.017, 2.518, -12.355], [-7.738, 11.266, -12.746], [-0.102, 5.107, -12.297], [-2.538, 7.538, -12.15], [-9.755, 7.343, -12.344], [-4.627, 4.912, -12.099], [-7.229, 6.508, -11.894], [-6.503, 9.079, -11.825], [-8.072, 3.928, -11.663], [2.32, 4.173, -11.316], [-1.902, 1.581, -10.023], [-2.031, 6.864, -9.865], [0.072, 5.622, -9.904], [0.117, 0.099, -9.905], [-4.019, 5.487, -9.812], [-9.652, 6.993, -9.832], [-5.874, 6.994, -9.665], [-7.838, 5.41, -9.579], [-1.976, 8.229, -7.869], [-1.953, 2.78, -7.916], [-7.832, 9.827, -7.865], [-0.001, 4.2, -7.919], [-9.768, 8.402, -7.867], [-3.962, 4.095, -7.87], [-5.953, 8.344, -7.747], [-7.843, 4.053, -7.683], [-7.854, 5.558, -5.84], [-3.932, 5.509, -5.909], [-0.005, 0.044, -5.866], [0.009, 5.538, -5.903], [-5.89, 6.912, -5.844], [-1.966, 6.897, -5.882], [-9.797, 6.969, -5.907], [-1.962, 1.417, -5.915], [-5.881, 8.317, -3.921], [-5.881, 2.772, -3.921], [1.96, 2.772, -3.921], [-1.96, 2.772, -3.921], [-7.841, 4.158, -3.921], [-3.921, 4.158, -3.921], [-7.841, 9.703, -3.921], [0.0, 4.158, -3.921], [-7.841, 5.545, -1.96], [-3.921, 5.545, -1.96], [0.0, 0.0, -1.96], [0.0, 5.545, -1.96], [-5.881, 6.931, -1.96], [-1.96, 6.931, -1.96], [-9.802, 6.931, -1.96], [-1.96, 1.386, -1.96], [-5.881, 8.317, 0.0], [-5.881, 2.772, 0.0], [1.96, 2.772, 0.0], [-1.96, 2.772, 0.0], [-7.841, 4.158, 0.0], [-3.921, 4.158, 0.0], [-7.841, 9.703, 0.0], [0.0, 4.158, 0.0], [-7.841, 5.545, 1.96], [-3.921, 5.545, 1.96], [0.0, 0.0, 1.96], [0.0, 5.545, 1.96], [-5.881, 6.931, 1.96], [-1.96, 6.931, 1.96], [-9.802, 6.931, 1.96], [-1.96, 1.386, 1.96], [-5.881, 8.317, 3.921], [-5.881, 2.772, 3.921], [1.96, 2.772, 3.921], [-1.96, 2.772, 3.921], [-7.841, 4.158, 3.921], [-3.921, 4.158, 3.921], [-7.841, 9.703, 3.921], [0.0, 4.158, 3.921], [-7.875, 5.543, 5.87], [-3.908, 5.546, 5.914], [0.008, -0.031, 5.937], [-0.011, 5.585, 5.846], [-5.9, 6.91, 5.888], [-1.967, 6.962, 5.883], [-9.823, 6.938, 5.86], [-1.934, 1.375, 5.867], [-0.012, 4.16, 7.761], [-5.909, 2.871, 7.791], [-7.943, 4.122, 7.788], [-9.778, 8.358, 7.796], [-3.878, 4.168, 7.924], [-5.964, 8.276, 7.843], [-7.827, 9.77, 8.002], [-1.926, 2.707, 7.868], [-0.124, 5.641, 9.718], [-9.764, 6.962, 9.738], [-2.037, 7.227, 9.83], [-7.917, 5.442, 9.766], [-5.983, 6.855, 9.773], [-3.883, 5.66, 9.892], [2.068, 6.67, 9.725], [-7.709, 10.832, 10.32], [-0.129, 3.013, 10.681], [-3.646, 2.611, 11.192], [-9.232, 8.823, 11.563], [-8.32, 4.705, 12.035], [0.133, 5.577, 12.116], [-6.501, 7.398, 12.056], [-2.169, 8.357, 12.402], [-3.921, 5.437, 12.307], [-10.877, 6.86, 12.483], [-1.756, 3.832, 12.612], [-7.1, 9.878, 13.089], [-1.649, 1.192, 13.465], [-4.476, 8.015, 13.692], [0.874, 3.691, 13.801], [-6.268, 5.293, 13.845], [-8.575, 7.08, 13.825], [-3.981, 3.388, 14.081], [-1.771, 6.158, 14.021], [0.682, 1.155, 15.114], [-1.494, 3.35, 15.281], [2.874, 4.412, 15.459], [-8.774, 4.736, 15.297], [0.428, 6.547, 15.62], [-6.58, 7.996, 15.537], [-4.168, 6.057, 15.606], [-2.424, 8.456, 15.533], [-8.87, 7.471, 17.084], [0.534, 4.045, 17.095], [-1.908, 6.109, 17.211], [-4.419, 8.224, 17.276], [-6.808, 10.3, 17.212], [-1.309, 1.283, 17.167], [-3.857, 3.382, 17.194], [-6.416, 5.419, 17.123], [-6.667, 7.826, 19.149], [2.707, 4.373, 19.115], [0.321, 6.474, 19.119], [-2.156, 8.58, 19.156], [-8.544, 5.113, 19.219], [0.816, 1.66, 19.232], [-1.63, 3.724, 19.182], [-4.156, 5.752, 19.157], [-4.402, 8.107, 20.782], [-6.878, 10.228, 20.823], [-1.447, 1.214, 20.792], [-3.856, 3.307, 20.838], [-6.31, 5.566, 20.9], [-8.772, 7.674, 20.97], [0.563, 4.138, 20.931], [-1.867, 6.178, 20.838], [-6.518, 7.952, 22.586], [2.78, 4.475, 22.631], [0.356, 6.523, 22.569], [-2.196, 8.612, 22.474], [-8.559, 5.111, 22.52], [0.727, 1.629, 22.544], [-1.681, 3.73, 22.569], [-4.096, 5.852, 22.53], [-4.311, 8.301, 24.642], [-6.763, 10.352, 24.616], [-1.394, 1.368, 24.69], [-3.945, 3.357, 24.503], [-6.314, 5.492, 24.454], [-8.793, 7.502, 24.486], [0.526, 4.051, 24.516], [-1.901, 6.281, 24.458]]}}], "notes_on_the_results": {"notes": ["in all of its cells the two crystals have mixed, so the interface isn't abrupt: the barrier there is that of the mixed layer found, and not of the contact's own crystal and face, and the interface energy includes the heat of that reaction, as far as this thin cell and short search let it go", "the search could add or remove atoms at the chemical potentials given, as if from a reservoir, and the interface energy includes what that gained; had the two crystals been their only source, with pure elements left over, the same cells would give 0.48 J/m², or less if those elements reacted in turn"]}, "run_times": ["structure search with the learned potential PET-MAD, 3 runs (136 to 180 atoms): 822 to 936 s each on 16 vCPUs (AMD EPYC).", "r²SCAN relaxation in our DFT code, 3 runs (136 to 180 atoms): 226 to 409 s each on 16 vCPUs (AMD EPYC).", "r²SCAN single point in our DFT code (136 atoms): 1,255 s on 16 vCPUs (AMD EPYC).", "r²SCAN single point in our DFT code, 2 runs (163 to 180 atoms): 157 to 187 s each on 60 vCPUs (Intel Xeon)."]}